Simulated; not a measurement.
{"property": "hyperfine couplings of a paramagnetic defect, as ESR and ENDOR would see them", "host": "monoclinic ZrO₂", "formula": "ZrO2", "defect": "C on a site of O next to Y on a site of Zr", "symbol": "C_O–Y_Zr", "charge": 0, "spin_S": "1/2", "lies_on": "site 2 of O's 2 kinds (3 Zr at a mean 2.09 Å in the crystal)", "method": "Every coupling is calculated by DFT, and not measured, in the plane-wave PAW program VASP 6.6.1 (a patched build), with the tensors as in Szász, Hornos, Marsman and Gali (Phys. Rev. B 88, 075202). Each is under its method's name: the screened hybrid HSE06; DD-PBE0, an unscreened hybrid with a share of 1/ε∞ = 0.206 of exact exchange (with ε∞ from r²SCAN in our DFT code); the meta-GGA r²SCAN; or the GGA PBEsol. With less exact exchange a trapped carrier tends to spread further. The cell has 144 sites, on r²SCAN's lattice from our DFT code, with the Γ point alone, a cutoff of 400 eV and the PAW files C, O, Y_sv and Zr_sv_GW. The starting structure and the spin came from an earlier search over sites, shapes and spins, in r²SCAN and HSE06 in our DFT code. HSE06 relaxed it at that spin, aiming at forces under 0.05 eV/Å. Each method was then made self-consistent at that one structure and spin, from HSE06's orbitals. The contact term includes VASP's perturbative term for the core's polarisation at C and O, which VASP finds with a GGA's potential in every method. It leaves out the frozen core's polarisation at Y and Zr. The calculation is scalar-relativistic, with no spin–orbit coupling, and so has no g shift and no orbital term. It has no vibrations either. Nuclear spins, moments and abundances are from EasySpin's table, after Stone (IAEA INDC(NDS)-0658 and 0650).", "lab_check": "For nuclei other than transition-metal guests' own, the method passed its check against 73 measured couplings of 45 centres: HSE06's median error in a coupling's size was 7%, with 65 within 30%. DD-PBE0's was 7%, r²SCAN's 10% and PBEsol's 19%. HSE06's median error in 16 measured quadrupole couplings' sizes was 8%, and 58 of 71 centres had the point group of their source's model. Signs weren't checked, and many of the measured values were read from abstracts or from others' tables. Another 8 measured centres have no finished calculation.", "known_error": "In tests in HSE06 on a few centres, the largest coupling of the atom with the most spin changed by up to 7% in a cell twice as large (5 centres, in SiC, AlN, Si₃N₄ and HfO₂), by up to 3% with a higher cutoff and finer grids (9 centres), and by under 1% when relaxed further (10). In the first two of those tests, weaker couplings changed by up to 11% and 6%. All of those were at the Γ point. For five more centres in smaller cells of InGaZnO₄, In₂O₃ and ZnO, three of them at a mean-value point, the higher cutoff and finer grids changed none by over 4%. In narrower gaps the spin reaches further, and the errors are larger: for Se⁺ in Si, in PBEsol, 512 sites on a mesh changed the nearest Si's coupling by about 20%, and a weaker one by over a factor of two. Each PAW file was tested on a few small radicals or free ions, against all-electron X2C in PySCF in the same functional, with the coupling's operator by our own code. Each isotope below has VASP's error in a for the worst test with s-like spin, and for the worst with pure p or d spin, whose a comes from polarisation alone, where there was such a test. Those errors are percentages of the all-electron HSE06 value, and a positive one lies on the side away from zero. With p or d spin, much of r²SCAN's and PBEsol's difference from HSE06 in a is this error in the core's treatment, so b and the atoms' spins compare the functionals more fairly. The field gradients weren't tested in that way. Quadrupole couplings of B, Zn, Ga, Ge and In may be somewhat off. Searching 61 defects again, with three times the random moves, found a lower state at 7 of their 183 stable charges (4%).", "definitions": "Couplings are for H = S·A·I, with the state's whole spin S, and include the sign of the isotope's magnetic moment. The isotropic part a is the contact term. The axial part b is half of the dipolar principal value of largest size, so an axial tensor has a + 2b along its axis and a − b across it. At g = 2, 28.0 MHz splits a line by 1 mT. Vzz is the electric field gradient's principal value of largest size, and η is |Vxx − Vyy|/|Vzz|. In the methods other than HSE06, b and Vzz are from the principal values whose axes lie nearest to HSE06's. An atom's spin is the net spin, in electrons, of all the space that is nearer to it than to any other atom, so a vacancy's is shared among its neighbours. The parts by angular momentum are those within its PAW sphere, which misses much of a diffuse orbital and can take in some of a neighbour's. Places are in Å from the defect's middle. They and the axes are in the Cartesian frame of the primitive cell below. A small v is a vacancy.", "notes": ["A small a of Zr is rough, and wasn't used in finding the point group. The couplings were calculated with VASP's fine grid doubled. "], "structure_in_HSE06": {"in_words": "One C lies 0.79 Å from a 3-fold site of O, with 1 O at 1.44 Å, 2 Zr at 2.15 to 2.25 Å and 1 Y at 2.87 Å. One Y lies on a 7-fold site of Zr, with 6 O at 2.17 to 2.36 Å and 1 C at 2.87 Å. Those two atoms are 2.87 Å apart.", "atoms_as_element_x_y_z_spin": ["C -0.38 0.35 -1.34 0.70", "Y 0.38 -0.35 1.34 0.00", "O -0.22 0.83 -2.69 0.07", "Zr 0.98 2.01 -1.22 0.03", "O -1.47 -1.41 0.93 0.00", "O -0.85 1.29 2.07 0.01", "O 1.09 -1.86 2.82 0.00", "Zr -2.25 -0.82 -0.92 0.02", "O 1.99 0.90 0.33 0.01", "O 1.53 -1.93 0.10 0.01", "O 1.53 0.78 3.05 0.00", "O -2.90 0.74 -2.25 0.01", "O -0.87 3.03 -1.58 0.03", "O -0.98 -2.34 -1.57 0.03", "O 2.38 0.77 -2.32 0.01"]}, "spin_on_all_atoms_by_element": {"HSE06": {"C": 0.7, "O": 0.21, "Y": 0.0, "Zr": 0.08}, "DD-PBE0": {"C": 0.69, "O": 0.22, "Y": 0.0, "Zr": 0.08}, "r²SCAN": {"C": 0.7, "O": 0.22, "Y": 0.0, "Zr": 0.08}, "PBEsol": {"C": 0.63, "O": 0.25, "Y": 0.0, "Zr": 0.12}}, "isotopes": {"¹³C": {"I": "1/2", "γ/2π_MHz/T": 10.708, "natural_abundance_percent": 1.07, "tests_on_radicals": {"with s-like spin": {"all_electron_a_in_HSE06_MHz": 288, "VASP's_error_percent": {"HSE06": 1, "r²SCAN": 9, "PBEsol": 5}}, "with pure p spin": {"all_electron_a_in_HSE06_MHz": 83.2, "VASP's_error_percent": {"HSE06": 5, "r²SCAN": 40, "PBEsol": 19}}, "VASP's_error_in_b_in_HSE06_percent": 3}}, "⁸⁹Y": {"I": "1/2", "γ/2π_MHz/T": -2.095, "natural_abundance_percent": 100.0, "tests_on_radicals": {"with pure d spin": "none", "with s-like spin": {"all_electron_a_in_HSE06_MHz": -782, "VASP's_error_percent": {"HSE06": 3, "r²SCAN": 4, "PBEsol": 3}}, "VASP's_error_in_b_in_HSE06_percent": 8}}, "¹⁷O": {"I": "5/2", "γ/2π_MHz/T": -5.774, "Q_barn": -0.0256, "natural_abundance_percent": 0.038, "tests_on_radicals": {"with s-like spin": {"all_electron_a_in_HSE06_MHz": -275, "VASP's_error_percent": {"HSE06": 3, "r²SCAN": 15, "PBEsol": 6}}, "with pure p spin": {"all_electron_a_in_HSE06_MHz": -58.8, "VASP's_error_percent": {"HSE06": 5, "r²SCAN": 69, "PBEsol": 19}}, "VASP's_error_in_b_in_HSE06_percent": 2}}, "⁹¹Zr": {"I": "5/2", "γ/2π_MHz/T": -3.975, "Q_barn": -0.176, "natural_abundance_percent": 11.22, "tests_on_radicals": {"with pure d spin": {"all_electron_a_in_HSE06_MHz": 241, "VASP's_error_percent": {"HSE06": 16, "r²SCAN": 58}}, "with s-like spin": {"all_electron_a_in_HSE06_MHz": -255, "VASP's_error_percent": {"HSE06": -12, "r²SCAN": -9, "PBEsol": -10}}, "VASP's_error_in_b_in_HSE06_percent": 0}}}, "about_the_shells": "No symmetry was imposed on the runs. The approximate point group has those of the crystal's operations that keep the nearby atoms within 0.07 Å (0.2 Å in a flexible network, if its bonds match), and the main spins and their couplings within 15%, in HSE06 or on a mesh if one was run. Spins and tensors are averaged over it, since the supercell and its k-point often have less symmetry than the defect. Where they split like nuclei by more than that, the group found is too low. A shell is the nuclei of one element that lie about as far from the defect's middle and whose principal values match within about 5% of the largest, by symmetry or by chance. Its values are their mean, and its place, neighbours and axis are those of one of them. Only the defect's own atoms, those with the most spin and the most strongly coupled are given, and none that lies nearly as close to the defect's image in the next cell. The values are for one frozen structure, whose spin can be gathered on fewer atoms than ESR finds. A real centre that hops or tunnels between like distortions shows their average, and one on another of the host's sites may differ.", "approximate_point_group": "C1", "shells": [{"nucleus": "¹³C", "count": 1, "role": "the defect's own and the one with the most spin in HSE06", "place_Å": "-0.38 0.35 -1.34", "neighbours": "1 O at 1.44 Å, 2 Zr at 2.15 to 2.25 Å and 1 Y at 2.87 Å", "spin_on_each_atom": {"HSE06": 0.704, "DD-PBE0": 0.695, "r²SCAN": 0.696, "PBEsol": 0.633}, "spin_in_its_sphere_in_HSE06": {"s": 0.022, "p": 0.336}, "isotropic_a_MHz": {"HSE06": 74.4, "DD-PBE0": 71.1, "r²SCAN": 141, "PBEsol": 54.4}, "core's_part_of_a_in_HSE06_MHz": -71.2, "axial_b_MHz": {"HSE06": 62.1, "DD-PBE0": 61.6, "r²SCAN": 63.8, "PBEsol": 55.3}, "principal_values_in_HSE06_MHz": [199, 16.1, 8.63], "axis_of_b_in_HSE06": "-0.63 0.76 0.15"}, {"nucleus": "⁸⁹Y", "count": 1, "role": "the defect's own", "place_Å": "0.38 -0.35 1.34", "from_the_nearest_atom_with_the_most_spin_Å": 2.87, "neighbours": "6 O at 2.17 to 2.36 Å and 1 C at 2.87 Å", "spin_on_each_atom": {"HSE06": 0.002, "DD-PBE0": 0.002, "r²SCAN": 0.001, "PBEsol": 0.004}, "spin_in_its_sphere_in_HSE06": {"p": -0.001, "d": 0.001, "f": 0.001}, "isotropic_a_MHz": {"HSE06": 1.59, "DD-PBE0": 1.54, "r²SCAN": 2.47, "PBEsol": 1.17}, "axial_b_MHz": {"HSE06": -0.19, "DD-PBE0": -0.19, "r²SCAN": -0.25, "PBEsol": -0.19}, "principal_values_in_HSE06_MHz": [1.94, 1.63, 1.21]}, {"nucleus": "¹⁷O", "count": 1, "place_Å": "-0.22 0.83 -2.69", "from_the_nearest_atom_with_the_most_spin_Å": 1.44, "neighbours": "1 C at 1.44 Å and 3 Zr at 2.24 to 2.26 Å", "spin_on_each_atom": {"HSE06": 0.074, "DD-PBE0": 0.075, "r²SCAN": 0.076, "PBEsol": 0.079}, "spin_in_its_sphere_in_HSE06": {"s": 0.001, "p": 0.046}, "isotropic_a_MHz": {"HSE06": -9.43, "DD-PBE0": -8.77, "r²SCAN": -20.4, "PBEsol": -4.09}, "core's_part_of_a_in_HSE06_MHz": 8.8, "axial_b_MHz": {"HSE06": -12.1, "DD-PBE0": -12.2, "r²SCAN": -11.5, "PBEsol": -12.4}, "principal_values_in_HSE06_MHz": [-33.7, 3.61, 1.79], "axis_of_b_in_HSE06": "-0.61 0.78 0.14", "quadrupole_coupling_eQVzz/h_MHz": {"HSE06": -7.18, "DD-PBE0": -7.15, "r²SCAN": -7.24, "PBEsol": -6.7}, "η_in_HSE06": 0.39}, {"nucleus": "¹⁷O", "count": 1, "place_Å": "-0.98 -2.34 -1.57", "from_the_nearest_atom_with_the_most_spin_Å": 2.77, "neighbours": "3 Zr at 2.07 to 2.10 Å", "spin_on_each_atom": {"HSE06": 0.028, "DD-PBE0": 0.029, "r²SCAN": 0.029, "PBEsol": 0.033}, "spin_in_its_sphere_in_HSE06": {"s": 0.002, "p": 0.02}, "isotropic_a_MHz": {"HSE06": -12.8, "DD-PBE0": -12.5, "r²SCAN": -14.3, "PBEsol": -11.0}, "core's_part_of_a_in_HSE06_MHz": 3.28, "axial_b_MHz": {"HSE06": -4.27, "DD-PBE0": -4.32, "r²SCAN": -4.55, "PBEsol": -4.65}, "principal_values_in_HSE06_MHz": [-21.4, -8.6, -8.5], "axis_of_b_in_HSE06": "0.46 0.89 -0.03", "quadrupole_coupling_eQVzz/h_MHz": {"HSE06": -0.88, "DD-PBE0": -0.84, "r²SCAN": -0.72, "PBEsol": -0.68}, "η_in_HSE06": 0.5}, {"nucleus": "⁹¹Zr", "count": 1, "place_Å": "-1.74 2.32 -3.41", "from_the_nearest_atom_with_the_most_spin_Å": 3.17, "neighbours": "7 O at 2.04 to 2.28 Å", "spin_on_each_atom": {"HSE06": 0.012, "DD-PBE0": 0.012, "r²SCAN": 0.013, "PBEsol": 0.015}, "spin_in_its_sphere_in_HSE06": {"s": 0.003, "p": 0.001, "d": 0.008}, "isotropic_a_MHz": {"HSE06": -16.2, "DD-PBE0": -16.5, "r²SCAN": -14.7, "PBEsol": -18.2}, "axial_b_MHz": {"HSE06": -2.0, "DD-PBE0": -2.04, "r²SCAN": -1.92, "PBEsol": -2.35}, "principal_values_in_HSE06_MHz": [-20.2, -14.5, -13.8], "axis_of_b_in_HSE06": "-0.66 0.69 -0.30", "quadrupole_coupling_eQVzz/h_MHz": {"HSE06": -29.8, "DD-PBE0": -29.8, "r²SCAN": -29.6, "PBEsol": -29.4}, "η_in_HSE06": 0.87}, {"nucleus": "¹⁷O", "count": 1, "place_Å": "-0.87 3.03 -1.58", "from_the_nearest_atom_with_the_most_spin_Å": 2.74, "neighbours": "3 Zr at 2.04 to 2.15 Å", "spin_on_each_atom": {"HSE06": 0.031, "DD-PBE0": 0.031, "r²SCAN": 0.032, "PBEsol": 0.035}, "spin_in_its_sphere_in_HSE06": {"s": 0.001, "p": 0.018}, "isotropic_a_MHz": {"HSE06": -7.92, "DD-PBE0": -7.68, "r²SCAN": -10.1, "PBEsol": -6.14}, "core's_part_of_a_in_HSE06_MHz": 2.96, "axial_b_MHz": {"HSE06": -3.9, "DD-PBE0": -3.94, "r²SCAN": -4.17, "PBEsol": -4.15}, "principal_values_in_HSE06_MHz": [-15.7, -4.21, -3.85], "axis_of_b_in_HSE06": "0.37 0.82 -0.44", "quadrupole_coupling_eQVzz/h_MHz": {"HSE06": 0.57, "DD-PBE0": 0.52, "r²SCAN": 0.38, "PBEsol": 0.33}, "η_in_HSE06": 0.92}, {"nucleus": "⁹¹Zr", "count": 1, "place_Å": "-2.25 -0.82 -0.92", "from_the_nearest_atom_with_the_most_spin_Å": 2.25, "neighbours": "6 O at 2.09 to 2.31 Å and 1 C at 2.25 Å", "spin_on_each_atom": {"HSE06": 0.016, "DD-PBE0": 0.017, "r²SCAN": 0.015, "PBEsol": 0.025}, "spin_in_its_sphere_in_HSE06": {"s": -0.001, "d": 0.007, "f": 0.001}, "isotropic_a_MHz": {"HSE06": 11.5, "DD-PBE0": 11.2, "r²SCAN": 13.6, "PBEsol": 8.86}, "axial_b_MHz": {"HSE06": -1.33, "DD-PBE0": -1.35, "r²SCAN": -1.25, "PBEsol": -1.51}, "principal_values_in_HSE06_MHz": [13.1, 12.5, 8.8], "axis_of_b_in_HSE06": "0.21 0.94 0.28", "quadrupole_coupling_eQVzz/h_MHz": {"HSE06": -28.8, "DD-PBE0": -28.7, "r²SCAN": -27.2, "PBEsol": -28.3}, "η_in_HSE06": 0.27}, {"nucleus": "⁹¹Zr", "count": 1, "place_Å": "1.27 -0.36 -3.89", "from_the_nearest_atom_with_the_most_spin_Å": 3.12, "neighbours": "7 O at 2.07 to 2.26 Å", "spin_on_each_atom": {"HSE06": 0.008, "DD-PBE0": 0.009, "r²SCAN": 0.009, "PBEsol": 0.012}, "spin_in_its_sphere_in_HSE06": {"s": 0.002, "d": 0.006}, "isotropic_a_MHz": {"HSE06": -8.3, "DD-PBE0": -8.25, "r²SCAN": -7.24, "PBEsol": -10.1}, "axial_b_MHz": {"HSE06": -1.0, "DD-PBE0": -1.03, "r²SCAN": -0.98, "PBEsol": -1.19}, "principal_values_in_HSE06_MHz": [-10.3, -7.6, -6.99], "axis_of_b_in_HSE06": "-0.44 0.85 0.29", "quadrupole_coupling_eQVzz/h_MHz": {"HSE06": -40.3, "DD-PBE0": -40.3, "r²SCAN": -39.4, "PBEsol": -40.5}, "η_in_HSE06": 0.33}], "agreement_between_methods": {"about": "Each is against HSE06. The overlap is 1 − Σ|s − s′|/Σ(|s| + |s′|) over all atoms, and is 1 where their spins are the same. The counts and the mean are over the shells above that have a principal value of 5 MHz or more in HSE06, and the mean is of the changes' sizes, in the principal value whose axis lies nearest to that of HSE06's largest. DD-PBE0 has nearly HSE06's share of exact exchange in this host, so their agreement is little test.", "DD-PBE0": {"overlap_of_the_atoms'_spins": 0.99, "shells_with_the_same_sign_of_a": "7 of 7", "same_strongest_shell": true, "mean_change_in_the_largest_principal_value_percent": 1}, "r²SCAN": {"overlap_of_the_atoms'_spins": 0.99, "shells_with_the_same_sign_of_a": "7 of 7", "same_strongest_shell": true, "mean_change_in_the_largest_principal_value_percent": 18}, "PBEsol": {"overlap_of_the_atoms'_spins": 0.93, "shells_with_the_same_sign_of_a": "7 of 7", "same_strongest_shell": true, "mean_change_in_the_largest_principal_value_percent": 14}}, "host_crystal": {"space_group": "P2_1/c", "primitive_cell_Å": ["5.1534 0.0000 -0.0098", "0.0000 5.2249 0.0000", "-0.8617 0.0000 5.2606"], "supercell_matrix": [[-1, -2, -1], [1, -2, 1], [-2, 1, 1]], "nearest_image_Å": 12.5}, "run_times": ["a rough start in PBEsol or PBEsol+U, an HSE06 relaxation, and the couplings in HSE06 and then in the three other methods, in VASP (144 atoms): 11,119 s on 16 vCPUs (AMD EPYC)."]}